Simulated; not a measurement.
{"material": "amorphous SiO₂/largely crystalline HfO₂ with an oxide layer of 75% Dy and 25% Nb", "family": "dipole layers between amorphous silica and largely crystalline hafnia", "design": {"dopant": "Dy", "codopant": "Nb", "share": 25}, "added_cations_1e14_per_cm2": {"Dy": 5.44, "Nb": 1.81}, "method": "Learned potentials made this structure. NEP89 quenched the two films, and PET-MAD relaxed them, and then, with every mass set to 25 u, melted the middle of the stack at 5000 K, held it at 3200 K for 4.5 ps, cooled it to 1400 K in 9 ps and then to 100 K, and relaxed it. r²SCAN in our DFT code at 500 eV (PAW, Γ point, dipole correction) then relaxed it for up to 12 steps, towards 0.12 eV/Å. Atoms tagged 0 stayed where the potentials put them, and those tagged 2 moved as one body. The undoped stacks' and crystalline oxides' values were calculated beforehand in our DFT code, with the same PAW files. A threshold shift is the vacuum step of a blank, which is the same stack with a layer of HfO₂, less this stack's. The learned potential is poor for open 4f shells, so it melted Y in place of Dy, and only the DFT relaxation tells the two apart. There Dy is trivalent, with its 4f electrons held in the core, so their levels are left out of the gap.", "check_against_measurements": "This method missed its check: for six elements, differences between mean shifts were 0.32 V off, where 0.25 was allowed and predicting no change gives 0.44. That supports a large change's direction, and not its size. The other quantities are unchecked. Measured with Dy alone, in other stacks: about −0.25 V from a 1 nm cap, of which an unknown share reached the interface (Van Elshocht et al., Journal of Vacuum Science and Technology B 27, 209, 2009). No measured shift was compared for Nb.", "limits": "There is no silicon channel, gate metal or fixed charge, and the layer was put at the interface by hand. The potentials have no explicit long-range electrostatics. PET-MAD's energies favour large dipoles more than r²SCAN's do, so it probably exaggerates differences between layers. The slab's free faces can set its gap. The melt's height is fixed by an assumed volume for each oxide, which the added thickness mostly repeats.", "note": "This is one small glass. Its step scatters from glass to glass by 0.6 to 1.2 V, depending on the layer, so only the mean of many is a prediction. A state's shares are as our DFT code divides it among the atoms, and another division would give other shares.", "caution": "Some of these results are doubtful; see the notes after them.", "zero_of_the_shifts": "The blank only adds HfO₂ to HfO₂, which should shift nothing, yet its vacuum step lies 0.26 ± 0.05 V from that of the stack with no layer, for an unknown cause. So the zero of these shifts is unsure by about that much, and those from the blank were mostly more negative than the measured ones.", "threshold_shift_of_all_cells_V": {"mean": -0.32, "standard_error": 0.066, "cells": 128, "mean_from_the_stack_with_no_layer": -0.056}, "r2SCAN": {"vacuum_step_hafnia_less_silica_eV": -1.911, "slab_gap_eV": 3.005, "highest_filled_state_shares": {"Si": 0.02, "O": 0.95, "Hf": 0.0, "Dy": 0.02, "Nb": 0.0}, "lowest_empty_state_shares": {"Si": 0.0, "O": 0.34, "Hf": 0.09, "Dy": 0.0, "Nb": 0.57}, "threshold_shift_V": -0.231, "largest_force_left_eV_per_angstrom": 0.098, "dopants": {"Dy": {"effective_coordination_number": 5.05, "oxygen_bond_angstrom": 2.256, "share_of_its_oxygens_on_Si": 0.62, "share_of_its_oxygens_on_Hf": 0.38}, "Nb": {"effective_coordination_number": 4.41, "oxygen_bond_angstrom": 1.911, "share_of_its_oxygens_on_Si": 0.0, "share_of_its_oxygens_on_Hf": 1.0}}, "Si_O_Si_bridges": 41, "oxygens_on_one_Si": 14, "O_O_bonds": 0}, "structure_from_the_learned_potentials": {"cell_angstrom": [10.5, 10.5, 29.0], "elements": "Si Si O O O Si O Si Si O O Si O O Si O O O O O O Si O O Si Si Si Si O O O Si O O O O Si O Si O O O O O Si O O O Si O O Si O Si O O Si O O O Si O Si O O O O O Si O Si O Hf O Hf O O O O O O O O O Hf Hf Hf Hf O O O O O O O Hf Hf Hf O O O O O Hf Hf O O O O Hf O Hf O O O Hf O Hf Hf O Hf O O Hf O O O O Hf Hf Hf O Hf O O O O O Hf O Hf O O O O O O Dy Dy Dy O O O Dy Nb Nb Dy O O O O O O O O Dy", "tags": "1101001110111000010010110100001001100010000000110111110001011111001110111111111111212121212221121122212222212222121221221212122121211121211112221111111111111111111111", "positions_angstrom": [[2.13, 3.812, 12.708], [5.661, 7.498, 9.454], [6.332, 1.3, 5.127], [4.728, 5.186, 14.939], [5.314, 8.679, 8.334], [4.929, 1.329, 5.981], [4.356, 9.519, 12.536], [7.394, 3.506, 10.358], [1.09, 9.16, 11.906], [9.841, 3.925, 6.854], [5.775, 3.294, 10.566], [7.959, 0.895, 12.062], [1.318, 3.373, 11.368], [1.359, 10.039, 5.373], [8.41, 9.022, 7.321], [3.289, 8.158, 5.554], [5.456, 6.79, 6.35], [10.09, 5.051, 10.416], [3.045, 9.826, 7.566], [9.927, 9.384, 6.892], [4.398, 6.517, 9.942], [8.284, 3.799, 7.316], [4.143, 1.569, 11.962], [0.036, 9.122, 10.64], [10.483, 0.13, 6.019], [9.006, 5.818, 11.33], [7.74, 1.018, 5.901], [6.879, 6.454, 7.045], [4.402, 2.863, 6.061], [0.426, 1.409, 6.889], [2.096, 10.376, 11.578], [3.821, 6.833, 6.333], [3.861, 0.31, 5.29], [6.615, 0.597, 12.886], [9.183, 0.987, 13.118], [8.003, 7.577, 6.716], [0.567, 2.962, 7.28], [3.082, 6.84, 7.811], [0.858, 4.12, 10.034], [7.867, 2.301, 6.888], [8.279, 9.181, 8.913], [9.19, 0.723, 5.148], [6.716, 6.516, 8.664], [3.444, 5.372, 5.706], [4.472, 10.071, 8.34], [1.948, 3.514, 6.706], [4.007, 2.675, 15.663], [4.176, 10.444, 9.902], [2.856, 9.693, 5.936], [9.244, 6.027, 12.903], [8.036, 2.115, 10.973], [3.348, 5.753, 8.97], [6.232, 8.2, 10.719], [9.583, 10.281, 14.145], [8.104, 3.951, 8.907], [0.556, 2.949, 8.898], [3.469, 4.04, 6.656], [1.797, 7.77, 12.309], [7.447, 10.14, 6.683], [7.694, 4.799, 11.34], [4.913, 3.011, 11.956], [10.165, 0.465, 15.466], [4.039, 4.248, 16.063], [8.588, 1.604, 19.059], [3.98, 4.497, 8.161], [5.157, 0.792, 7.514], [1.991, 5.222, 9.633], [8.186, 9.887, 11.375], [3.72, 0.053, 11.474], [7.414, 4.981, 6.62], [8.951, 8.85, 10.356], [8.743, 7.285, 10.699], [7.936, 3.461, 19.437], [6.198, 0.189, 19.954], [7.466, 6.983, 19.382], [3.035, 0.229, 15.493], [7.12, 7.813, 17.671], [2.482, 4.714, 16.271], [1.774, 5.287, 13.305], [0.494, 1.599, 17.729], [10.25, 10.402, 19.907], [8.478, 10.039, 17.723], [2.533, 9.658, 23.864], [2.289, 0.222, 19.762], [2.531, 2.974, 22.339], [8.179, 10.232, 19.693], [6.031, 8.222, 22.345], [0.964, 5.052, 19.927], [4.282, 6.819, 21.859], [5.836, 8.094, 20.198], [9.533, 9.654, 23.869], [7.781, 9.341, 22.052], [2.531, 1.597, 23.811], [9.898, 3.387, 20.237], [5.631, 5.686, 19.583], [4.284, 0.308, 23.436], [1.705, 6.395, 17.12], [7.244, 9.309, 16.263], [2.532, 6.848, 23.814], [0.782, 9.341, 22.049], [0.784, 6.82, 21.858], [7.948, 5.446, 15.544], [0.781, 4.091, 22.046], [6.032, 2.974, 22.339], [7.783, 0.307, 23.437], [2.529, 4.406, 23.866], [7.78, 6.821, 21.858], [8.536, 5.36, 18.887], [4.28, 1.57, 21.855], [7.782, 5.557, 23.438], [0.784, 1.569, 21.853], [9.532, 2.973, 22.339], [7.924, 3.318, 17.464], [6.033, 4.402, 23.868], [5.386, 9.276, 15.468], [4.281, 5.558, 23.44], [7.783, 1.569, 21.854], [3.435, 9.054, 16.348], [0.782, 5.557, 23.437], [9.532, 6.844, 23.812], [9.273, 4.795, 16.748], [4.282, 4.092, 22.051], [3.7, 7.145, 17.805], [9.532, 8.223, 22.343], [2.766, 8.209, 20.255], [4.285, 9.344, 22.048], [9.532, 1.593, 23.808], [2.256, 3.16, 20.149], [2.533, 8.224, 22.342], [4.351, 3.896, 19.401], [0.783, 0.308, 23.435], [0.163, 9.32, 13.323], [1.083, 8.931, 19.312], [4.333, 9.71, 18.138], [6.031, 9.652, 23.873], [7.149, 0.866, 15.958], [9.532, 4.404, 23.866], [6.097, 3.175, 20.216], [8.949, 1.561, 16.903], [8.954, 8.257, 20.037], [0.779, 1.647, 19.637], [6.033, 1.592, 23.806], [7.782, 4.092, 22.049], [6.029, 6.843, 23.814], [5.78, 6.845, 13.215], [3.708, 4.123, 12.165], [1.64, 8.804, 17.453], [3.65, 6.61, 13.45], [1.633, 2.054, 15.73], [5.183, 1.124, 14.662], [0.834, 6.908, 19.049], [1.932, 2.648, 13.75], [0.652, 4.671, 18.066], [6.409, 8.821, 12.68], [4.258, 7.069, 19.575], [4.351, 0.34, 19.572], [0.418, 6.907, 13.951], [3.01, 5.491, 19.809], [0.036, 6.386, 16.058], [5.862, 3.102, 13.262], [4.686, 4.322, 17.558], [2.572, 7.474, 15.273], [8.366, 9.19, 14.531], [4.226, 1.931, 18.766], [9.931, 3.133, 15.893], [6.784, 5.088, 13.868]]}, "structure_after_r2SCAN": {"cell_angstrom": [10.5, 10.5, 29.0], "elements": "Si Si O O O Si O Si Si O O Si O O Si O O O O O O Si O O Si Si Si Si O O O Si O O O O Si O Si O O O O O Si O O O Si O O Si O Si O O Si O O O Si O Si O O O O O Si O Si O Hf O Hf O O O O O O O O O Hf Hf Hf Hf O O O O O O O Hf Hf Hf O O O O O Hf Hf O O O O Hf O Hf O O O Hf O Hf Hf O Hf O O Hf O O O O Hf Hf Hf O Hf O O O O O Hf O Hf O O O O O O Dy Dy Dy O O O Dy Nb Nb Dy O O O O O O O O Dy", "tags": "1101001110111000010010110100001001100010000000110111110001011111001110111111111111212121212221121122212222212222121221221212122121211121211112221111111111111111111111", "positions_angstrom": [[2.264, 3.874, 12.591], [5.689, 7.52, 9.458], [6.332, 1.3, 5.127], [4.97, 5.246, 14.694], [5.314, 8.679, 8.334], [4.929, 1.329, 5.981], [4.48, 9.537, 12.477], [7.464, 3.523, 10.341], [1.254, 9.181, 11.716], [9.841, 3.925, 6.854], [5.86, 3.289, 10.492], [8.151, 0.934, 11.971], [1.349, 3.416, 11.333], [1.359, 10.039, 5.373], [8.41, 9.022, 7.321], [3.289, 8.158, 5.554], [5.456, 6.79, 6.35], [10.11, 5.072, 10.3], [3.045, 9.826, 7.566], [9.927, 9.384, 6.892], [4.417, 6.538, 9.956], [8.284, 3.799, 7.316], [4.298, 1.592, 11.96], [0.153, 9.136, 10.493], [10.483, 0.13, 6.019], [9.079, 5.842, 11.251], [7.74, 1.018, 5.901], [6.879, 6.454, 7.045], [4.402, 2.863, 6.061], [0.426, 1.409, 6.889], [2.216, 10.446, 11.481], [3.821, 6.833, 6.333], [3.861, 0.31, 5.29], [6.816, 0.679, 12.804], [9.423, 1.044, 12.963], [8.003, 7.577, 6.716], [0.567, 2.962, 7.28], [3.082, 6.84, 7.811], [0.885, 4.134, 9.99], [7.867, 2.301, 6.888], [8.279, 9.181, 8.913], [9.19, 0.723, 5.148], [6.716, 6.516, 8.664], [3.444, 5.372, 5.706], [4.472, 10.071, 8.34], [1.948, 3.514, 6.706], [4.255, 2.767, 15.54], [4.263, 10.502, 9.882], [2.856, 9.693, 5.936], [9.401, 6.047, 12.802], [8.179, 2.16, 10.907], [3.375, 5.766, 8.97], [6.289, 8.243, 10.695], [9.874, 10.354, 13.978], [8.104, 3.951, 8.907], [0.556, 2.949, 8.898], [3.469, 4.04, 6.656], [1.976, 7.79, 12.068], [7.447, 10.14, 6.683], [7.761, 4.83, 11.315], [5.028, 3.049, 11.892], [10.505, 0.559, 15.26], [4.328, 4.349, 15.862], [8.904, 1.747, 18.777], [3.98, 4.497, 8.161], [5.157, 0.792, 7.514], [2.018, 5.24, 9.625], [8.337, 9.908, 11.332], [3.842, 0.097, 11.45], [7.414, 4.981, 6.62], [9.054, 8.866, 10.295], [8.815, 7.314, 10.65], [8.374, 3.607, 19.191], [6.627, 0.345, 19.746], [7.933, 7.124, 19.138], [3.391, 0.318, 15.261], [7.527, 7.93, 17.444], [2.805, 4.856, 16.091], [1.94, 5.348, 13.187], [0.826, 1.727, 17.502], [10.67, 10.619, 19.677], [8.884, 10.162, 17.482], [3.015, 9.838, 23.564], [2.742, 0.369, 19.458], [3.013, 3.153, 22.038], [8.624, 10.397, 19.44], [6.512, 8.402, 22.044], [1.416, 5.204, 19.648], [4.763, 6.999, 21.558], [6.31, 8.261, 19.918], [10.015, 9.834, 23.568], [8.263, 9.521, 21.751], [3.012, 1.777, 23.51], [10.359, 3.491, 19.954], [6.093, 5.852, 19.288], [4.765, 0.488, 23.135], [2.076, 6.559, 16.857], [7.564, 9.451, 16.081], [3.014, 7.028, 23.513], [1.264, 9.521, 21.748], [1.266, 7.0, 21.557], [8.272, 5.606, 15.36], [1.263, 4.271, 21.745], [6.513, 3.154, 22.038], [8.264, 0.487, 23.136], [3.011, 4.586, 23.564], [8.262, 7.001, 21.557], [8.994, 5.506, 18.649], [4.762, 1.75, 21.554], [8.264, 5.737, 23.137], [1.266, 1.749, 21.552], [10.014, 3.153, 22.038], [8.283, 3.486, 17.232], [6.515, 4.582, 23.567], [5.751, 9.363, 15.169], [4.763, 5.737, 23.139], [8.265, 1.749, 21.553], [3.828, 9.134, 16.058], [1.264, 5.737, 23.136], [10.014, 7.024, 23.511], [9.629, 4.934, 16.504], [4.764, 4.272, 21.75], [4.142, 7.3, 17.506], [10.014, 8.403, 22.042], [3.233, 8.392, 19.944], [4.767, 9.524, 21.747], [10.014, 1.773, 23.506], [2.74, 3.333, 19.864], [3.015, 8.404, 22.041], [4.792, 4.038, 19.139], [1.264, 0.488, 23.134], [0.385, 9.339, 13.154], [1.472, 9.071, 19.063], [4.836, 9.862, 17.801], [6.513, 9.831, 23.572], [7.456, 0.998, 15.792], [10.014, 4.584, 23.565], [6.543, 3.35, 19.945], [9.281, 1.71, 16.664], [9.474, 8.414, 19.747], [1.277, 1.8, 19.367], [6.515, 1.772, 23.505], [8.264, 4.272, 21.748], [6.511, 7.023, 23.513], [6.008, 6.895, 13.08], [3.827, 4.171, 12.012], [2.063, 8.96, 17.224], [3.862, 6.645, 13.177], [1.983, 2.077, 15.568], [5.456, 1.243, 14.523], [1.282, 7.058, 18.798], [2.173, 2.693, 13.612], [1.038, 4.807, 17.83], [6.55, 8.902, 12.651], [4.718, 7.223, 19.264], [4.814, 0.451, 19.272], [0.599, 6.976, 13.739], [3.465, 5.665, 19.517], [0.376, 6.548, 15.862], [6.015, 3.176, 13.16], [5.08, 4.474, 17.302], [2.913, 7.57, 15.025], [8.663, 9.279, 14.39], [4.687, 2.066, 18.512], [10.262, 3.255, 15.656], [7.015, 5.169, 13.735]]}, "notes_on_the_results": {"known_limit": "Where our DFT code holds a lanthanide's 4f shell in the core, it uses pslibrary's PAW files with an added f projector. That projector was set by agreement with VASP, so a repeat in VASP isn't wholly independent. "}, "run_times": ["melt and quench of 2 cells with the learned potential PET-MAD, 64 runs (166 atoms): 2,020 to 5,031 s each on 4 vCPUs (AMD EPYC, Intel Xeon).", "r²SCAN relaxation in our DFT code, 128 runs (166 atoms): 117 to 952 s each on 16 vCPUs (AMD EPYC, Intel Xeon).", "HSE06 single point in our DFT code, 4 runs (166 atoms): 514 to 1,185 s each on 16 vCPUs (AMD EPYC, Intel Xeon)."]}